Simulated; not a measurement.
{"formula": "Cu3Cr(PO4)4", "space_group": "Pm", "property": "electric field gradients and quadrupole couplings", "method": {"name": "r²SCAN+U (U = 3 eV on Cu and 1 eV on Cr)", "program": "dft", "known_error": "In our tests on 74 crystals, none a known magnet or with a U, 83 quadrupole couplings lay typically 10% from the measured ones, but small ones can be far off, and in four salts with nearly degenerate d orbitals Fe's Mössbauer splittings were mostly 1.6 to 3 times too large."}, "notes": ["The gradients are for atoms at rest. Vzz is the tensor's principal value of largest size. A coupling is the size of eQVzz/h, for the isotope's tabulated quadrupole moment Q (Stone, IAEA, INDC(NDS)-0833, 2021). A site's number counts its element's sites in the structure's order.", "The gradients are those of the magnetic state, whose order, uneven filling of the orbitals or slight distortion can give a site a gradient or an asymmetry that the structure's symmetry forbids. Where it makes a site's atoms differ, the largest is given. An NQR line leaves out the hyperfine field of that order, which would split it.", "The remaining notes are on the crystal's structure and ground state.", "In our tests on ten oxides and oxychlorides of divalent Cu, the gap in r²SCAN with a U missed measured ones by 0.4 eV on average, and was from 1.0 too narrow to 0.4 too wide.", "r²SCAN+U can choose the wrong magnetic order, or give one to a crystal that really has none."], "caution": "Some of these results are doubtful; see the notes after them.", "structure": {"cell": {"a": 4.898, "b": 5.901, "c": 9.844, "beta": 92.28}, "sites": [["Cu", "1a", 0, 0, 0], ["Cu", "1a", 0.2724, 0, 0.4887], ["Cu", "1b", 0.5078, 0.5, 0.886], ["Cr", "1b", 0.8484, 0.5, 0.407], ["P", "1a", 0.4439, 0, 0.8032], ["P", "1a", 0.8268, 0, 0.2889], ["P", "1b", 0.3018, 0.5, 0.5859], ["P", "1b", 0.9694, 0.5, 0.0873], ["O", "1a", 0.1343, 0, 0.3108], ["O", "1a", 0.1366, 0, 0.8289], ["O", "1a", 0.4772, 0, 0.6506], ["O", "1a", 0.7532, 0, 0.1372], ["O", "1b", 0.0316, 0.5, 0.2413], ["O", "1b", 0.2632, 0.5, 0.7383], ["O", "1b", 0.6005, 0.5, 0.5559], ["O", "1b", 0.6579, 0.5, 0.0617], ["O", "2c", 0.1089, 0.2982, 0.0197], ["O", "2c", 0.1272, 0.3086, 0.5132], ["O", "2c", 0.5979, 0.2, 0.8717], ["O", "2c", 0.6956, 0.2124, 0.359]], "relaxed_in": "r²SCAN+U (U = 3 eV on Cu and 1 eV on Cr)", "starting_structure": "a calculated one from the Alexandria database"}, "values": {"sites": {"Cu1": {"Vzz_1e21_V_per_m2": -20.6, "asymmetry": 0.36, "Vzz_axis": "at 80° to its shortest bond (to O)", "isotope": "63Cu", "quadrupole_coupling_size_MHz": 110, "highest_NQR_line_MHz": 56.0}, "Cu2": {"Vzz_1e21_V_per_m2": -12.8, "asymmetry": 0.94, "Vzz_axis": "at 83° to its shortest bond (to O)", "isotope": "63Cu", "quadrupole_coupling_size_MHz": 68.3, "highest_NQR_line_MHz": 38.9}, "Cu3": {"Vzz_1e21_V_per_m2": -19.4, "asymmetry": 0.27, "Vzz_axis": "at 76° to its shortest bond (to O)", "isotope": "63Cu", "quadrupole_coupling_size_MHz": 103, "highest_NQR_line_MHz": 52.1}, "Cr": {"Vzz_1e21_V_per_m2": 11.4, "asymmetry": 1.0, "isotope": "53Cr", "quadrupole_coupling_size_MHz": 41.3, "highest_NQR_line_MHz": 23.8}, "P1": {"Vzz_1e21_V_per_m2": -0.73, "asymmetry": 0.03}, "P2": {"Vzz_1e21_V_per_m2": -2.36, "asymmetry": 0.26}, "P3": {"Vzz_1e21_V_per_m2": 2.97, "asymmetry": 0.3}, "P4": {"Vzz_1e21_V_per_m2": -0.45, "asymmetry": 0.59}, "O1": {"Vzz_1e21_V_per_m2": -8.25, "asymmetry": 0.91, "isotope": "17O", "quadrupole_coupling_size_MHz": 5.11, "highest_NQR_line_MHz": 1.37}, "O2": {"Vzz_1e21_V_per_m2": -12.0, "asymmetry": 0.88, "isotope": "17O", "quadrupole_coupling_size_MHz": 7.45, "highest_NQR_line_MHz": 2.01}, "O3": {"Vzz_1e21_V_per_m2": 9.78, "asymmetry": 0.68, "isotope": "17O", "quadrupole_coupling_size_MHz": 6.06, "highest_NQR_line_MHz": 1.69}, "O4": {"Vzz_1e21_V_per_m2": 10.9, "asymmetry": 0.84, "isotope": "17O", "quadrupole_coupling_size_MHz": 6.76, "highest_NQR_line_MHz": 1.84}, "O5": {"Vzz_1e21_V_per_m2": 10.5, "asymmetry": 0.62, "isotope": "17O", "quadrupole_coupling_size_MHz": 6.47, "highest_NQR_line_MHz": 1.83}, "O6": {"Vzz_1e21_V_per_m2": 11.0, "asymmetry": 0.62, "isotope": "17O", "quadrupole_coupling_size_MHz": 6.81, "highest_NQR_line_MHz": 1.92}, "O7": {"Vzz_1e21_V_per_m2": 10.3, "asymmetry": 0.14, "isotope": "17O", "quadrupole_coupling_size_MHz": 6.36, "highest_NQR_line_MHz": 1.9}, "O8": {"Vzz_1e21_V_per_m2": -12.1, "asymmetry": 0.86, "isotope": "17O", "quadrupole_coupling_size_MHz": 7.49, "highest_NQR_line_MHz": 2.03}, "O9": {"Vzz_1e21_V_per_m2": 11.2, "asymmetry": 0.87, "isotope": "17O", "quadrupole_coupling_size_MHz": 6.93, "highest_NQR_line_MHz": 1.87}, "O10": {"Vzz_1e21_V_per_m2": -10.2, "asymmetry": 0.38, "isotope": "17O", "quadrupole_coupling_size_MHz": 6.33, "highest_NQR_line_MHz": 1.85}, "O11": {"Vzz_1e21_V_per_m2": 11.5, "asymmetry": 0.88, "isotope": "17O", "quadrupole_coupling_size_MHz": 7.12, "highest_NQR_line_MHz": 1.92}, "O12": {"Vzz_1e21_V_per_m2": 9.62, "asymmetry": 0.71, "isotope": "17O", "quadrupole_coupling_size_MHz": 5.96, "highest_NQR_line_MHz": 1.65}}}, "ground_state": {"method": "r²SCAN+U", "program": "dft", "energy_above_hull_meV_per_atom": 127, "magnetic_order": "ferromagnetic"}, "notes_on_the_results": {"notes": ["By Löwdin's projections, Cu1's d orbitals hold 9.15 electrons, and dxy + dx²−y² − (dxz + dyz)/2 − dz² is −0.75, with z along the axis of Vzz; Cu2's d orbitals hold 9.21 electrons, and dxy + dx²−y² − (dxz + dyz)/2 − dz² is −0.63, with z along the axis of Vzz; Cu3's d orbitals hold 9.15 electrons, and dxy + dx²−y² − (dxz + dyz)/2 − dz² is −0.75, with z along the axis of Vzz. These counts move charge from anions to cations, so they compare only between sites with like neighbours, and to about 0.03 electron. A positive imbalance makes Vzz more positive, but uneven p orbitals, which aren't counted, often outweigh it.", "Where the asymmetry is near 1, Vzz's sign and axis say little.", "The remaining notes are on the crystal's structure and ground state.", "The electrons with a U may settle in several states, and this is the lowest that a search found in this cell."]}, "run_times": {"this_property": ["r²SCAN+U single point with electric field gradients (24 atoms, 128 k-points, spin-polarised): 74 s on 16 vCPUs (AMD EPYC).", "r²SCAN+U single point (24 atoms, 128 k-points, spin-polarised): 81 s on 16 vCPUs (AMD EPYC).", "Together these used 41 vCPU-minutes."]}}